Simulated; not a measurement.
{"formula": "SrIn2Se4", "space_group": "Fddd", "property": "point defect", "of": {"defect": "F on Se's site", "site": ["Se", "32h", 0.0094, 0.0014, 0.1577]}, "method": {"name": "HSE06 supercell at one k-point, with the atoms held where r²SCAN+rVV10 left them after a search in PBEsol, and corrected for its size", "program": "VASP 6.6.1, with our DFT code for the band gap and the permittivities, and pydefect 0.10.1 for the correction", "known_error": "Twenty donors' levels were 0.13 eV from measured ones on average, but the eight deeper than 0.1 eV were 0.3 off and the worst 1.2."}, "notes": ["Charges from +1 to −1 were calculated, in a supercell of 56 atoms whose images lie 12.9 Å apart. There, at one mean-value k-point, away from Γ, VASP relaxed 13 defect structures with PBEsol, and then, with r²SCAN+rVV10, the best at each charge that the defect held. A relaxation stops, often at its first step in the second functional, once it is predicted to gain under 4 meV more in the first or 8 meV in the second, and that gain is counted. One that runs out of steps may have up to 50 meV left. The size correction (after Kumagai and Oba) uses a static permittivity of 8.7 to 11.7 by axis. Of three sites it is on the one that is lowest at a charge of +1, by 0.03 and 0.22 eV in PBEsol. Its other charges were started only there, and on another site its levels may differ. Of the four sites that Se has, only three were calculated.", "Only the nearest neighbours are listed, so longer bonds may be left out.", "The remaining notes are on the crystal's structure and ground state.", "The gap in r²SCAN+rVV10 is typically 20 to 30% too narrow, by our tests."], "caution": "Some of these results are doubtful; see the notes after them.", "values": {"host_band_gap_eV": 2.55, "stable_charges": null, "transition_levels": [{"charges": "+1/-1", "above_valence_band_eV": null, "below_conduction_band_eV": null}]}, "structure": {"origin_choice": 2, "cell": {"a": 13.551, "b": 21.907, "c": 21.977}, "sites": [["Sr", "8a", 0.125, 0.125, 0.125], ["Sr", "8b", 0.125, 0.125, 0.625], ["Sr", "16f", 0.125, 0.3722, 0.125], ["In", "32h", 0.0883, 0.0001, 0.9458], ["In", "32h", 0.1248, 0.2506, 0.4888], ["Se", "32h", 0.0014, 0.0901, 0.4999], ["Se", "32h", 0.0012, 0.3409, 0.2498], ["Se", "32h", 0.0094, 0.0014, 0.1577], ["Se", "32h", 0.0178, 0.2514, 0.5889]], "relaxed_in": "r²SCAN+rVV10", "starting_structure": "a calculated one from the Materials Project"}, "ground_state": {"method": "r²SCAN+rVV10", "program": "our DFT code", "energy_above_hull_meV_per_atom": 0, "magnetic_order": "none"}, "notes_on_the_results": {"notes": ["VASP then ran HSE06 on four of the defect's structures and on the perfect cell, with the atoms held. Those are the states that were stable in r²SCAN or might become so, and the hybrid hasn't tested any other charge. The valence-band top is the perfect cell's highest level, moved by r²SCAN's step from its k-point to the true top, and the gap of 2.6 eV is HSE06's by our DFT code.", "As the Fermi level rises through the gap, the defect's charge seems to go from +1 to −1. (+1/−1) isn't settled: at a charge of 0, the study in r²SCAN, with self-interaction taken out, traps its electron, and the hybrid binds it less than that study does, and by under 0.6 eV if at all, on a structure from that study. Whatever that state's energy, the charges +1 and −1 cross 1.81 eV above the valence-band top and 0.74 eV below the conduction-band bottom, so the donor level is at least that deep. The charge of −1 may not be stable at all, since the state at a charge of 0 may lie lower.", "Counting from the valence-band top, the study from r²SCAN+rVV10's energies, in the same gap, has (+1/0) at 1.65 eV; (0/−1) at 1.70 eV. That study's energy at a charge of 0 isn't plain r²SCAN's, whose self-interaction tends to spread a carrier. The trapped electron's energy is taken from its orbital, as calculated in the same structure without that carrier. Not all of that study's levels are settled.", "At a charge of +1, it has 2 In at 2.16 to 2.27 Å, where Se had 2 In at 2.55 to 2.63 Å and 2 Sr at 3.21 Å (of which 2 Sr are now 3.57 to 3.80 Å away), and lies 0.8 Å off the site. At a charge of −1, it has 2 In at 2.45 to 2.93 Å, 2 Sr at 2.49 to 2.82 Å and 1 Se at 2.88 Å, where Se had 2 In at 2.55 to 2.63 Å and 2 Sr at 3.21 Å, and lies 0.8 Å off the site, and one In atom has moved 0.7 Å towards the defect's site.", "With self-interaction taken out, the study in r²SCAN traps an electron 0.90 eV from the conduction-band bottom, at a charge of 0. Methods can differ by half an eV or more on such a carrier, even on one structure.", "These further numbers aren't settled. A state at a charge of 0 isn't counted, since a carrier is bound less than in r²SCAN with its self-interaction taken out. If it is counted, then by HSE06's own states, at +1, 0 and −1, the metastable (+1/0) lies 0.56 eV below the conduction-band bottom.", "HSE06 often makes so wide a gap too narrow, by a few tenths of an eV or, in the widest, by over 2 eV, so levels may lie further from one edge or both than is given, and one just inside the true gap may be missed."]}, "run_times": {"this_property": ["Our DFT code, r²SCAN single point, 2 runs (56 atoms): 53 s (2×2×2 k-mesh) and 74 s (3×3×3 k-mesh) on 4 vCPUs (Intel Xeon 6975P-C).", "Our DFT code, r²SCAN single point with band energies, 3 runs (56 atoms): from 82 s (3×3×3 k-mesh, bands at 4 k-points) to 6.0 min (2×2×2 k-mesh, bands at 12 k-points) on 4 vCPUs, summing to 11 min.", "Our DFT code, HSE06 single point with band energies (56 atoms, 4 k-points, bands at 2 k-points): 10 min on 32 vCPUs (AMD EPYC).", "Our DFT code, r²SCAN DFPT Γ-point phonons, permittivity and Born charges with their ground state (56 atoms, 16 k-points, further k-points of its own for the field's response): 14 min on 16 vCPUs (AMD EPYC).", "pydefect, finite-size charge corrections, 18 runs: 2 s each on 4 vCPUs (Intel Xeon), summing to 36 s.", "Its runs, timed or not, include those on the perfect crystal, and the semilocal search for the defect's structures."]}}